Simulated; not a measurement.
{"formula": "Sc5Ge3", "space_group": "P6_3/mcm", "property": "a calculation that gave no result", "of": {"calculation": "a search for hops corrected by DFT", "settings": {"ion": "Sc", "by": "interstitial", "directions": 1}}, "method": {"name": "a search for hops corrected by DFT, for the crystal as relaxed in r²SCAN", "program": "UPET 0.3.1, and the DFT code"}, "structure": {"cell": {"a": 7.936, "c": 5.902}, "sites": [["Sc", "4d", "1/3", "2/3", 0], ["Sc", "6g", 0.2412, 0, 0.25], ["Ge", "6g", 0.607, 0, 0.25]], "relaxed_in": "r²SCAN", "starting_structure": "a calculated one from the Materials Project"}, "ground_state": {"method": "r²SCAN", "program": "dft", "energy_above_hull_meV_per_atom": 0, "magnetic_order": "none"}, "notes_on_the_results": {"notes": ["No barrier is given for interstitial Sc, since DFT moves the atoms at the two ends of one hop by over a third of its length in all, so one end may have slid into the other. The search ran in the learned potential PET-MAD, in a supercell of 48 atoms that repeats every 9.9 Å, with the crystal's lattice held. The interstitial is neutral, since the crystal is a metal. As the potential relaxes it in this supercell, without DFT, the interstitial can rest in several forms. Form A is at (0.00, 0.13, 0.03), with 3 Sc at 2.39 to 2.73 Å and 3 Ge at 2.77 to 2.95 Å. Form B, which is 0.07 eV higher, is a pair of Sc atoms 2.38 Å apart that share one Sc2 site. In r²SCAN, form A is the lowest, and form B is 0.02 eV higher. Energies are counted from the interstitial's lowest form, and the potential's values, in the same supercell, are in brackets. Those values, all of the potential's other figures below and the lengths of the hops come from structures that the potential relaxed and DFT didn't. The interstitial's hops calculated in r²SCAN are one from form A to form B, in which 2 atoms move together, by 1.13 and 0.89 Å, with its saddle at 0.02 eV (0.11); one from form A to form A, of 1.10 Å in the bc plane, at 0.02 eV (0.11); one from form A to form B, in which 2 atoms move together, by 1.54 and 1.08 Å, at 0.23 eV (0.14); one from form B to form B, in which 2 atoms move together, by 1.04 and 1.04 Å, at 0.23 eV (0.17). The potential's own energies, on structures that it relaxed and DFT didn't, give 0.14 eV in this supercell. Taken as they stand, DFT's give a path along c at 0.23 eV. That figure fails a check, so it may be far off, and doesn't count as a value. DFT starts each form from the potential's structure, and can relax it into another, so two forms with one energy in DFT may have become the same. The potential's own figures are also in doubt, since the top of a hop that may decide the barrier changes from 1.44 to 0.04 eV between supercells of 48 and 192 atoms. So large a fall of the potential's barrier probably isn't an effect of the cell's size. In 16 of 18 such falls that we tested, the saddle had slid off as it was relaxed again in the larger cell. Within one search, any second potential only recalculates the energies, with no atom moved, and its figures aren't given here."]}, "run_times": {"this_calculation": ["The learned potential PET-MAD, relaxations and nudged elastic bands for an interstitial's hops, then single points of the smaller cell in PET-OMat (49 atoms, at least 7 paths, minima and saddles relaxed again with 193 atoms): 5.7 min on 16 vCPUs (AMD EPYC).", "The learned potential PET-MAD, finite-difference Hessian to precondition DFT's steps, 6 runs (49 atoms): 35 to 47 s each on 4 vCPUs (AMD EPYC), summing to 4.1 min.", "r²SCAN single point, 14 runs (49 atoms, 54 k-points): 65 s to 1.9 min each on 16 vCPUs (AMD EPYC), summing to 19 min.", "Together these used 6.8 vCPU-hours."]}}